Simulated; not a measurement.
{"formula": "CaAgSeI", "space_group": "R-3m", "property": "band gap", "method": {"name": "HSE06, without phonons or spin–orbit coupling, but for the values that name the coupling", "program": "dft", "known_error": "In our tests on 80 compounds of Cu or Ag, HSE06 missed the measured gap by 0.35 eV on average, and was usually too narrow."}, "notes": ["HSE06's band edges were sought on its k-mesh, at points where the ground state's bands lie at or near their edges, and where its own levels pointed to a narrower gap. So a place that symmetry doesn't fix is usually taken from those bands, and is only rough.", "The change that spin–orbit coupling makes to the gap is from HSE06 made self-consistent with it.", "Coordinates of k are in the reciprocal axes of the conventional cell."], "values": {"band_gap_eV": 2.5, "gap_type": "indirect", "valence_top_at": "near k = (0.08, 0.02, 0)", "conduction_bottom_at": "Γ", "least_direct_gap_eV": 2.55, "least_direct_gap_at": "Γ", "band_gap_with_spin_orbit_eV": 2.4, "gap_type_with_spin_orbit": "direct, or nearly so", "least_direct_gap_with_spin_orbit_eV": 2.4}, "structure": {"cell": {"a": 4.351, "c": 42.385}, "sites": [["Ag", "6c", 0, 0, 0.1855], ["Ca", "6c", 0, 0, 0.4175], ["Se", "6c", 0, 0, 0.1212], ["I", "6c", 0, 0, 0.2924]], "relaxed_in": "r²SCAN+rVV10", "starting_structure": "a calculated one from the Alexandria database"}, "ground_state": {"method": "r²SCAN+rVV10", "program": "dft", "energy_above_hull_meV_per_atom": 20, "band_gap_eV": 1.95, "band_gap_with_spin_orbit_eV": 1.87, "magnetic_order": "none"}, "notes_on_the_results": {"notes": ["At their nearest, the two edges' k-points lie 0.16 Å⁻¹ apart."]}, "run_times": {"this_property": ["HSE06 single point with band energies, 2 runs (8 atoms): 9 s (16 k-points, bands at 1 k-point) and 29 s (49 k-points, bands at 4 k-points) on 16 vCPUs (Intel Xeon).", "HSE06+SOC single point with band energies (8 atoms, 16 k-points, bands at 1 k-point): 1.9 min on 16 vCPUs (Intel Xeon).", "Together these used 40 vCPU-minutes."]}}